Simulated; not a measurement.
{"molecule": "AuO", "what": "How gold monoxide ionises, takes up an electron and breaks into ions, in the gas", "formula": "AuO", "about": "Each species is calculated as one molecule in vacuum, in its lowest form found. Molecules are chosen to fill series, and some have never been made.", "series": ["The ions of MO, in the gas", "Ions by the loss of O from MO, in the gas"], "method": {"program": "PySCF 2.15.1, with density fitting. Our own code converges most of its orbitals, by direct minimisation, moves the atoms, and does some of its sums in a faster order.", "structures": "Relaxed in ωB97X-D3(BJ) and def2-TZVP (def2-SVP on C and H past 12 atoms), with core potentials beyond Kr, and with diffuse s and p functions for an anion. Differences of its forces gave the harmonic vibrations. Hirshfeld's charges and spins rest on spherical, spin-restricted Hartree–Fock atoms in their ground configurations, with fractional fillings.", "search": "A neutral's shapes, conformers and spins were searched with the learned potential OrbMol-v2, and then with DFT. Each ion was relaxed in its likely spins, first in def2-SVP, from the neutral's structure, from forms that the potential proposed and, with up to 8 atoms, from stretched and bent ones. It's the lowest form that any start reached, even if its bonds changed. Other isomers weren't searched for, and may lie lower.", "energies": "Differences of single points on those structures, with all electrons and scalar relativity (X2C), in x2c-TZVPPall with diffuse s, p and d functions (on H, x2c-TZVPall with a diffuse s). Each electronic state is the lowest found in ωB97X-D3(BJ), and the other methods start from it. Open shells are unrestricted, and so is a singlet where that was found to lower it. The main method is ωB97M-V, whose VV10 term is added after convergence, and B2GP-PLYP is a double hybrid. Each species has the spin that is lowest in ωB97M-V, unless all three other functionals put another lower. PBE0, and r²SCAN more so, tend to spread a hole or an extra electron too widely, which makes such ions too stable. An anion counts only if it holds its electron, in ωB97M-V and at its own structure, since the energy of one that doesn't depends on the basis.", "CCSD(T)": "On BHandHLYP's determinant of the same state, in x2c-QZVPPall with diffuse s to f functions (on H, x2c-TZVPPall with diffuse s and p). The empty orbitals are cut to the natural ones with fillings over about 10⁻⁴, and MP2 adds the rest. The valence is correlated, with the outer core of groups 1 to 12 and the filled d shell of groups 13 and 14. It isn't extrapolated to a complete basis.", "shared_terms": "Every method's value includes the same spin–orbit shift, from two-component X2C with Boettger's screening, in a split-valence basis, with 30% exact and 70% non-collinear Slater exchange, whose spin part is scaled where a transition metal's spin would otherwise change. In tests that scaling itself lowered a state by up to 0.14 eV (2% of an ionisation energy), and which states had it isn't recorded. The shift can also miss much of a degenerate level's lowering, which matters most in small radicals of heavy metals. Adiabatic values and thresholds are for 0 K, with the same unscaled zero-point energies. Vertical ones have none. An affinity is positive where the anion lies below the neutral."}, "checks_against_measurements": ["On 24 measured vertical ionisation energies of transition metals' compounds (d⁰ and d¹⁰ halides and oxides, metallocenes and two carbonyls), ωB97M-V is off by a mean of 0.22 eV (2.3%), which passes the limit of 5% that was set beforehand, as do its trends. It had no case like this one, so this counts as unchecked.", "On 23 measured adiabatic ionisation energies of transition metals' compounds (small oxides, carbonyls, Cp compounds and three monofluorides), ωB97M-V is off by a mean of 0.22 eV (2.9%), which passes the limit of 5% that was set beforehand, as do its trends. It had no case like this one, so this counts as unchecked.", "On 36 measured adiabatic electron affinities of transition metals' compounds (mostly oxides and carbonyls, with only two halides), ωB97M-V is off by a mean of 0.20 eV (9.8%), which passes the limit of 12% that was set beforehand, as do its trends. Its mean signed error is -5.6%, and its largest is 0.82 eV. Its differences between related molecules are 32% off, and 71 of the 72 that are clearly not zero have the right sign. The other methods' mean errors are PBE0-D3(BJ) 9.5% on 36, r²SCAN-D4 10.7% on 36, B2GP-PLYP-D3(BJ) 18.5% on 36, CCSD(T) 4.9% on 30.", "On 14 measured vertical detachment energies (two thirds of them of metal halides' closed-shell anions), ωB97M-V is off by a mean of 0.13 eV (2.7%), but that is too few to judge. It gave no value for 1 more. Its mean signed error is -2.0%, and its largest is 0.22 eV. Its differences between related molecules are 17% off, and 5 of the 5 that are clearly not zero have the right sign. The other methods' mean errors are PBE0-D3(BJ) 11.1% on 14, r²SCAN-D4 15.0% on 14, B2GP-PLYP-D3(BJ) 5.4% on 14, CCSD(T) 1.2% on 14.", "On 16 measured thresholds of dissociative ionisation (of halomethanes, three hydrides and three carbonyls), ωB97M-V is off by a mean of 0.25 eV (2.1%), which passes the limit of 3% that was set beforehand, as do its trends. It had no case like this one, so this counts as unchecked.", "Vertical affinities and the other thresholds have no check of their own."], "check_of_the_search": "120 of these molecules, of up to 25 atoms, were drawn at random and calculated again from other starts, with twice the search. Of 63 main-group ones, 59 kept their ionisation energies and adiabatic affinity within 0.05 eV (about 0.5% of an ionisation energy), and in 1 a value changed by over 0.2 eV or only one search found the ion. Of 57 with a transition metal, 54 kept their ionisation energies and adiabatic affinity within 0.05 eV (about 0.5% of an ionisation energy), and in none a value changed by over 0.2 eV or only one search found the ion.", "check_in_a_second_code": "Psi4 1.11 repeated ωB97M-V's single points for 56 small molecules drawn at random, from its own first guess and with no search for the electronic state. Of 99 adiabatic ionisation energies and affinities, 88 agree within 0.02 eV (about 0.2% of an ionisation energy, or 1% of an affinity), and 9 differ by over 0.1 eV. In 8 of those Psi4's total energies are the higher, as they would be if it stopped in a higher state. The median difference is 0.3 meV. ", "doubts": ["Some of these results are doubtful; see the notes after them."], "ionisation": {"vertical_ionisation_energy": {"eV": {"ωB97M-V": 9.79, "PBE0-D3(BJ)": 9.87, "r²SCAN-D4": 9.96, "B2GP-PLYP-D3(BJ)": 10.01, "CCSD(T)": 9.95}, "agreement": "They agree on its sign, and span 0.22 eV (2% of ωB97M-V's).", "of_which_eV": {"spin–orbit": 0.02}}, "adiabatic_ionisation_energy": {"eV": {"ωB97M-V": 9.79, "PBE0-D3(BJ)": 9.89, "r²SCAN-D4": 10.0, "B2GP-PLYP-D3(BJ)": 10.02, "CCSD(T)": 9.97}, "agreement": "They agree on its sign, and span 0.23 eV (2% of ωB97M-V's).", "of_which_eV": {"zero-point": -0.01, "spin–orbit": 0.03}}, "the_ion's_relaxation_from_the_neutral's_structure_in_ωB97M-V_eV": 0.0, "the_orbital_that_is_emptied_in_ωB97M-V": {"percent_on": {"O 2p": 84, "Au 5d": 14}, "rms_radius_Å": 1.2, "without_that_electron_it_is_a": "triplet"}}, "attachment": {"vertical_electron_affinity": {"eV": {"ωB97M-V": 2.03, "PBE0-D3(BJ)": 2.07, "r²SCAN-D4": 2.25, "B2GP-PLYP-D3(BJ)": 2.53, "CCSD(T)": 2.44}, "agreement": "They agree on its sign, and span 0.50 eV (25% of ωB97M-V's).", "of_which_eV": {"spin–orbit": 0.08}}, "adiabatic_electron_affinity": {"eV": {"ωB97M-V": 2.07, "PBE0-D3(BJ)": 2.12, "r²SCAN-D4": 2.3, "B2GP-PLYP-D3(BJ)": 2.57, "CCSD(T)": 2.46}, "agreement": "They agree on its sign, and span 0.50 eV (24% of ωB97M-V's).", "of_which_eV": {"zero-point": -0.01, "spin–orbit": 0.1}}, "anion's_vertical_detachment_energy": {"eV": {"ωB97M-V": 2.06, "PBE0-D3(BJ)": 2.08, "r²SCAN-D4": 2.24, "B2GP-PLYP-D3(BJ)": 2.54, "CCSD(T)": 2.43}, "agreement": "They agree on its sign, and span 0.48 eV (23% of ωB97M-V's).", "of_which_eV": {"spin–orbit": 0.07}}, "the_ion's_relaxation_from_the_neutral's_structure_in_ωB97M-V_eV": -0.04, "the_extra_electron's_orbital_in_the_relaxed_anion_in_ωB97M-V": {"percent_on": {"O 2p": 86, "Au 5d": 9, "beyond the free atoms' filled and partly filled shells": 5}, "rms_radius_Å": 1.3, "without_that_electron_it_is_a": "doublet"}}, "breaking": {"a_threshold_is": "The least energy that an electron has to bring, for two parts at rest in their lowest forms. An ion can appear later than that, since no barrier or rate of breaking is calculated, and attachment happens only at the molecule's resonances, which aren't calculated either. A negative threshold means that the step gives out energy. To break a bond into neutrals or an ion pair, an electron usually has to excite the molecule first, which can take several eV more than the energy given. Only the breaks that are listed were calculated, and another, such as one within a ligand or the loss of H2 or HX, may need less.", "breaks": [{"parts": [{"species": "Au", "name": "gold atom", "spins": {"Au": "doublet", "Au⁺": "singlet", "Au⁻": "singlet"}, "in_ωB97M-V_eV": {"adiabatic ionisation energy": 8.91, "adiabatic electron affinity": 1.87}}, {"species": "O", "name": "oxygen atom", "spins": {"O": "triplet", "O⁺": "quartet", "O⁻": "doublet"}, "in_ωB97M-V_eV": {"adiabatic ionisation energy": 13.79, "adiabatic electron affinity": 1.47}}], "thresholds": [{"bond dissociation energy at 0 K": "AuO → Au + O", "eV": {"ωB97M-V": 2.16, "PBE0-D3(BJ)": 2.2, "r²SCAN-D4": 2.66, "B2GP-PLYP-D3(BJ)": 2.05, "CCSD(T)": 2.18}, "agreement": "They agree on its sign, and span 0.61 eV (28% of ωB97M-V's).", "of_which_eV": {"zero-point": -0.03, "spin–orbit": 0.13}}, {"dissociative ionisation": "e⁻ + AuO → Au⁺ + O + 2 e⁻", "eV": {"ωB97M-V": 11.06, "PBE0-D3(BJ)": 11.48, "r²SCAN-D4": 12.25, "B2GP-PLYP-D3(BJ)": 11.28, "CCSD(T)": 11.34}, "agreement": "They agree on its sign, and span 1.19 eV (11% of ωB97M-V's).", "of_which_eV": {"zero-point": -0.03, "spin–orbit": 0.16}, "dissociation_energy_of_AuO⁺_into_these_in_ωB97M-V_eV": 1.27}, {"dissociative ionisation": "e⁻ + AuO → Au + O⁺ + 2 e⁻", "eV": {"ωB97M-V": 15.94, "PBE0-D3(BJ)": 16.03, "r²SCAN-D4": 16.35, "B2GP-PLYP-D3(BJ)": 15.7, "CCSD(T)": 15.69}, "agreement": "They agree on its sign, and span 0.66 eV (4% of ωB97M-V's).", "of_which_eV": {"zero-point": -0.03, "spin–orbit": 0.13}, "dissociation_energy_of_AuO⁺_into_these_in_ωB97M-V_eV": 6.15}, {"dissociative attachment": "e⁻ + AuO → Au⁻ + O", "eV": {"ωB97M-V": 0.29, "PBE0-D3(BJ)": 0.15, "r²SCAN-D4": 0.39, "B2GP-PLYP-D3(BJ)": -0.09, "CCSD(T)": -0.1}, "agreement": "They disagree on its sign, and span 0.49 eV (169% of ωB97M-V's).", "of_which_eV": {"zero-point": -0.03, "spin–orbit": 0.11}, "dissociation_energy_of_AuO⁻_into_these_in_ωB97M-V_eV": 2.36}, {"dissociative attachment": "e⁻ + AuO → Au + O⁻", "eV": {"ωB97M-V": 0.69, "PBE0-D3(BJ)": 0.84, "r²SCAN-D4": 1.17, "B2GP-PLYP-D3(BJ)": 0.67, "CCSD(T)": 0.79}, "agreement": "They agree on its sign, and span 0.50 eV (72% of ωB97M-V's).", "of_which_eV": {"zero-point": -0.03, "spin–orbit": 0.13}, "dissociation_energy_of_AuO⁻_into_these_in_ωB97M-V_eV": 2.76}, {"ion pair": "e⁻ + AuO → Au⁺ + O⁻ + e⁻", "eV": {"ωB97M-V": 9.59, "PBE0-D3(BJ)": 10.12, "r²SCAN-D4": 10.76, "B2GP-PLYP-D3(BJ)": 9.91, "CCSD(T)": 9.95}, "agreement": "They agree on its sign, and span 1.17 eV (12% of ωB97M-V's).", "of_which_eV": {"zero-point": -0.03, "spin–orbit": 0.16}}]}], "notes": ["In ωB97M-V the lowest dissociative ionisation here is e⁻ + AuO → Au⁺ + O + 2 e⁻, at 11.06 eV. It's the lowest in the other methods too.", "In ωB97M-V the lowest dissociative attachment here is e⁻ + AuO → Au⁻ + O, at 0.29 eV. It's the lowest in the other methods too."]}, "structures": [{"species": "AuO", "spin": "doublet", "⟨S²⟩_in_ωB97M-V": 0.77, "spins_relaxed": ["doublet", "quartet"], "starts_relaxed": {"by the learned potential": 14, "by DFT": 6}, "in_ωB97X-D3(BJ)": {"parts": [{"part": "Au", "count": 1, "Hirshfeld_charge_e": 0.28, "Hirshfeld_spin": 0.05}, {"part": "O", "count": 1, "distances_Å": {"Au–O": 1.909}, "Hirshfeld_charge_e": -0.28, "Hirshfeld_spin": 0.95}], "zero_point_energy_eV": 0.035, "harmonic_wavenumbers_cm⁻¹": "560", "atoms_Å": "Au 0.000 0.000 0.000; O -1.023 -1.590 -0.269"}}, {"species": "AuO⁺", "spin": "triplet", "⟨S²⟩_in_ωB97M-V": 2.02, "spins_relaxed": ["singlet", "triplet", "quintet"], "starts_relaxed": {"by DFT": 9}, "in_ωB97X-D3(BJ)": {"parts": [{"part": "Au", "count": 1, "Hirshfeld_charge_e": 0.83, "Hirshfeld_spin": 0.28}, {"part": "O", "count": 1, "distances_Å": {"Au–O": 1.937}, "Hirshfeld_charge_e": 0.17, "Hirshfeld_spin": 1.72}], "zero_point_energy_eV": 0.026, "harmonic_wavenumbers_cm⁻¹": "423", "atoms_Å": "Au 0.000 0.000 0.000; O -1.073 -1.594 -0.247"}}, {"species": "AuO⁻", "spin": "singlet", "spins_relaxed": ["singlet", "triplet"], "electronic_energies_of_other_low_spins_over_this_one_eV": {"triplet": {"ωB97M-V": 0.26, "PBE0-D3(BJ)": 0.23, "r²SCAN-D4": 0.29, "B2GP-PLYP-D3(BJ)": 0.67}}, "starts_relaxed": {"by DFT": 8}, "in_ωB97X-D3(BJ)": {"parts": [{"part": "Au", "count": 1, "Hirshfeld_charge_e": -0.33}, {"part": "O", "count": 1, "distances_Å": {"Au–O": 1.862}, "Hirshfeld_charge_e": -0.67}], "zero_point_energy_eV": 0.041, "harmonic_wavenumbers_cm⁻¹": "658", "atoms_Å": "Au 0.000 0.000 0.000; O -1.060 -1.516 -0.210"}}], "notes_on_the_results": {"doubts": ["ωB97M-V's adiabatic electron affinity is 0.30 eV (13%) below the measured value that our check had for this molecule. CCSD(T) is within 0.08 eV of it.", "ωB97M-V is 0.41 eV from CCSD(T) for the vertical electron affinity (and over 0.35 eV for the anion's vertical detachment energy, the adiabatic electron affinity and 2 thresholds), so the main value is unsure.", "The spin–orbit shift, which is only rough for a transition metal's ions, is 0.16 eV for e⁻ + AuO → Au⁺ + O + 2 e⁻ (and over 0.1 eV for 5 more thresholds)."]}, "run_times": ["search over shapes, conformers and spins, with the learned potential OrbMol-v2 (2 atoms): 13 s on 4 vCPUs (Intel Xeon).", "ωB97X-D3(BJ) relaxations of a neutral species, with its vibrations, and its single points in four functionals and with spin–orbit coupling, and its ions at that structure, its Hartree–Fock orbitals and its dipole in small fields, in PySCF, 3 runs (1 to 2 atoms): 36 to 281 s each on 4 vCPUs (AMD EPYC).", "CCSD(T) in a quadruple-zeta basis, in PySCF, 3 runs (2 atoms): 117 to 148 s each on 8 vCPUs (AMD EPYC, Intel Xeon).", "ωB97X-D3(BJ) relaxations of a cation, with its vibrations, and its single points in four functionals and with spin–orbit coupling, in PySCF, 3 runs (1 to 2 atoms): 7 to 186 s each on 4 vCPUs (AMD EPYC).", "ωB97X-D3(BJ) relaxations of an anion, with its vibrations, and its single points in four functionals and with spin–orbit coupling, in PySCF, 3 runs (1 to 2 atoms): 10 to 236 s each on 4 vCPUs (AMD EPYC).", "CCSD(T) in a quadruple-zeta basis, in PySCF, 6 runs (1 atoms): 5 to 85 s each on 4 vCPUs (AMD EPYC)."]}